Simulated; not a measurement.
{"formula": "Ba3SrGa3", "space_group": "P6_3/mmc", "property": "orbital make-up of the electronic states", "method": {"name": "r²SCAN, with Löwdin's projections of the states", "program": "our DFT code", "known_error": "In our tests on 61 crystals, our DFT code and VASP agreed within 0.05 eV on a centre and 1 point on a share nine times in ten, but another choice of orbitals often changes a share by 10 to 60% of itself, and typically moves a centre by 0.1 eV, or by 0.3 for an early metal's d and 0.7 for a metal's p."}, "notes": ["Our DFT code projects the states on free atoms' orbitals, made orthogonal by Löwdin's method, and our own script averages over energy, so counts and shares are approximate.", "A shell's centre is the mean energy of the middle 80% of its filled states, over all its element's atoms, and its marks are the means around their 10% and 90% points. Its count includes its share of the bonds, so a formally empty shell has one too.", "Energies are from the Fermi level, and states are counted down to −17 eV. A shell may have gaps between its marks, so its centre is a mean and needn't be a level. Weight in a distant band can pull a mark far out, and the centre too.", "Densities of states are of both spins, and are converged to about 5%, except beside narrow peaks and in dips. Those at the Fermi level are averaged over about 0.1 eV, so beside a steep edge they take in its tail.", "The rest of the states lies in shells that aren't named, such as most elements' outer s, or in no orbital, as between the atoms. Most metals' empty p shells aren't projected on, so their neighbours' counts and shares take in part of that weight.", "The empty d shells of Ba and Sr are projected on for the shares, and not for the counts.", "The d shells of Ba and Sr are wide enough to take in part of the neighbours' states, so their weight at the Fermi level can be too high.", "These states are calculated without spin–orbit coupling, which would split Ba 5p."], "values": {"filled_shells": {"Ba 5p": {"electrons_per_atom": 5.9, "centre_eV": -14.11, "lower_mark_eV": -14.5, "upper_mark_eV": -13.9}, "Ga 4s": {"electrons_per_atom": 1.4, "centre_eV": -5.71, "lower_mark_eV": -7.3, "upper_mark_eV": -3.3}, "Ga 4p": {"electrons_per_atom": 3.0, "centre_eV": -1.39, "lower_mark_eV": -5.7, "upper_mark_eV": -0.4}}, "states_at_the_fermi_level_per_eV_per_atom": 0.55, "mean_states_per_eV_per_atom_in_ranges_from_the_fermi_level": {"−1.5 to 0 eV": 0.83, "−0.3 to 0 eV": 0.53, "0 to 0.3 eV": 0.53, "0 to 1.5 eV": 0.57}, "shares_at_the_fermi_level_percent": {"Ba 5d": 53, "Ga 4p": 32, "Sr 4d": 8, "Ga 4s": 1, "the rest": 6}, "states_at_the_fermi_level_per_eV_per_atom_of_its_element": {"Ba 5d": 0.68, "Sr 4d": 0.33, "Ga 4s": 0.013, "Ga 4p": 0.41}}, "structure": {"cell": {"a": 5.827, "c": 16.527}, "sites": [["Ba", "2b", 0, 0, 0.25], ["Ba", "4f", "1/3", "2/3", 0.6129], ["Sr", "2a", 0, 0, 0], ["Ga", "2c", "1/3", "2/3", 0.25], ["Ga", "4f", "1/3", "2/3", 0.0992]], "relaxed_in": "r²SCAN", "starting_structure": "a calculated one from the Alexandria database"}, "ground_state": {"method": "r²SCAN", "program": "our DFT code", "energy_above_hull_meV_per_atom": 17, "magnetic_order": "none"}, "notes_on_the_results": {"notes": ["Within 1.5 eV of the Fermi level the density of states, per eV and atom and averaged over about 0.1 eV, is highest (1.34) at −0.75 eV. It stays above half of that from −1.28 to −0.43 eV. Within 1.5 eV of the Fermi level it is lowest (0.35) at +0.55 eV."]}, "run_times": {"this_property": ["Our DFT code, r²SCAN single point with density of states, 2 runs (14 atoms, 147 k-points, 676-point k-mesh for the density of states): 28 to 30 s each on 16 vCPUs (AMD EPYC).", "Of these, the runs added for the analysis of the shells (methods run: r²SCAN) used 7.5 vCPU-minutes.", "Of these, the runs added for the analysis of the Fermi level (methods run: r²SCAN) used 8.0 vCPU-minutes.", "A calculation may also rest on runs that weren't added for it."]}}